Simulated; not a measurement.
{"formula": "Fr3WH7", "space_group": "Fmm2", "property": "electric field gradients and quadrupole couplings", "method": {"name": "r²SCAN", "program": "dft", "known_error": "In our tests on 74 crystals, none a known magnet or with a U, 83 quadrupole couplings lay typically 10% from the measured ones, but small ones can be far off, and in four salts with nearly degenerate d orbitals Fe's Mössbauer splittings were mostly 1.6 to 3 times too large."}, "notes": ["The gradients are for atoms at rest. Vzz is the tensor's principal value of largest size. A coupling is the size of eQVzz/h, for the isotope's tabulated quadrupole moment Q (Stone, IAEA, INDC(NDS)-0833, 2021). A site's number counts its element's sites in the structure's order.", "Spin–orbit coupling is left out, which can move the gradients at and beside W. In our tests it moved some heavy elements' by next to nothing, and Bi's in Bi₂Se₃ by over half.", "We haven't compared a gradient at Fr1, Fr2 and W with measurement, so the known error doesn't cover it.", "The gradients are those of the magnetic state, whose order, uneven filling of the orbitals or slight distortion can give a site a gradient or an asymmetry that the structure's symmetry forbids. Where it makes a site's atoms differ, the largest is given. An NQR line leaves out the hyperfine field of that order, which would split it.", "Our tests had no ²H.", "The remaining notes are on the crystal's structure and ground state.", "Nearly all the compounds of Fr from which the hull is built are copies of like elements' compounds, so a missing competing phase is likelier than usual.", "The magnetic orders were compared without spin–orbit coupling, which is strong on W, and can change which is lowest.", "r²SCAN can choose the wrong magnetic order, or give one to a crystal that really has none."], "caution": "The crystal's structure or ground state is in some doubt; see the notes after the results.", "structure": {"cell": {"a": 9.502, "b": 10.028, "c": 9.269}, "sites": [["Fr", "4a", 0, 0, 0], ["Fr", "8b", 0.25, 0.25, 0.2373], ["W", "4a", 0, 0, 0.4812], ["H", "4a", 0, 0, 0.677], ["H", "8c", 0, 0.1859, 0.4812], ["H", "8d", 0.1074, 0, 0.3239], ["H", "8d", 0.182, 0, 0.5367]], "relaxed_in": "r²SCAN", "starting_structure": "a guess, made by putting other elements into another crystal's structure, with its cell estimated from like compounds, by learned potentials and a fit to DFT's volumes"}, "values": {"sites": {"Fr1": {"Vzz_1e21_V_per_m2": 9.62, "asymmetry": 0.75}, "Fr2": {"Vzz_1e21_V_per_m2": -14.9, "asymmetry": 0.17}, "W": {"Vzz_1e21_V_per_m2": 19.1, "asymmetry": 0.1}, "H1": {"Vzz_1e21_V_per_m2": 0.94, "asymmetry": 0.04, "Vzz_axis": "along c (towards a neighbouring W)", "isotope": "2H", "quadrupole_coupling_size_MHz": 0.065, "highest_NQR_line_MHz": 0.049}, "H2": {"Vzz_1e21_V_per_m2": 0.8, "asymmetry": 0.0, "Vzz_axis": "along b (towards a neighbouring W)", "isotope": "2H", "quadrupole_coupling_size_MHz": 0.055, "highest_NQR_line_MHz": 0.041}, "H3": {"Vzz_1e21_V_per_m2": 0.98, "asymmetry": 0.13, "Vzz_axis": "towards a neighbouring W", "isotope": "2H", "quadrupole_coupling_size_MHz": 0.068, "highest_NQR_line_MHz": 0.053}, "H4": {"Vzz_1e21_V_per_m2": 0.95, "asymmetry": 0.06, "Vzz_axis": "towards a neighbouring W", "isotope": "2H", "quadrupole_coupling_size_MHz": 0.066, "highest_NQR_line_MHz": 0.05}}}, "ground_state": {"method": "r²SCAN", "program": "dft", "energy_above_hull_meV_per_atom": 0, "magnetic_order": "antiferromagnetic"}, "notes_on_the_results": {"notes": ["The remaining notes are on the crystal's structure and ground state.", "Without a U, the gap in r²SCAN of a compound with moments on an open d shell can be several times too narrow."]}, "run_times": {"this_property": ["r²SCAN single point with electric field gradients (22 atoms, 96 k-points, spin-polarised): 30 s on 16 vCPUs (Intel Xeon)."]}}